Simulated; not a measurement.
{"formula": "C19H11Cl2MnN3", "space_group": "P-1", "property": "band gap", "method": {"name": "HSE06, without phonons or spin–orbit coupling", "program": "dft", "known_error": "We have no test on such magnets, and in our tests on 44 magnetic insulators of 3d metals HSE06 missed the measured gap by 0.7 eV on average."}, "notes": ["The least direct gap is taken within one spin.", "Coordinates of k are in the reciprocal axes of the conventional cell.", "The remaining notes are on the crystal's structure and ground state.", "r²SCAN+rVV10 can choose the wrong magnetic order, or give one to a crystal that really has none."], "caution": "The crystal's structure or ground state is in some doubt; see the notes after the results.", "structure": {"cell": {"a": 7.182, "b": 9.358, "c": 12.622, "alpha": 96.75, "beta": 97.06, "gamma": 108.69}, "sites": [["Mn", "2i", 0.0029, 0.21, 0.2604], ["C", "2i", 0.0244, 0.3438, 0.8055], ["C", "2i", 0.0509, 0.5009, 0.8066], ["C", "2i", 0.0945, 0.7599, 0.2855], ["C", "2i", 0.1361, 0.5466, 0.3635], ["C", "2i", 0.1183, 0.3013, 0.8974], ["C", "2i", 0.1761, 0.7069, 0.3726], ["C", "2i", 0.1654, 0.6138, 0.898], ["C", "2i", 0.2071, 0.4827, 0.451], ["C", "2i", 0.2213, 0.2681, 0.5172], ["C", "2i", 0.2297, 0.4088, 0.9839], ["C", "2i", 0.2562, 0.5678, 0.9869], ["C", "2i", 0.2732, 0.8647, 0.9799], ["C", "2i", 0.2908, 0.8025, 0.4712], ["C", "2i", 0.3162, 0.5809, 0.5475], ["C", "2i", 0.3299, 0.3558, 0.6166], ["C", "2i", 0.357, 0.7422, 0.5551], ["C", "2i", 0.3642, 0.6834, 0.075], ["C", "2i", 0.3711, 0.8315, 0.0719], ["C", "2i", 0.379, 0.5125, 0.6321], ["N", "2i", 0.0289, 0.4479, 0.2755], ["N", "2i", 0.1617, 0.3291, 0.4356], ["N", "2i", 0.1752, 0.7596, 0.8941], ["H", "2i", 0.1205, 0.8813, 0.2883], ["H", "2i", 0.0976, 0.1812, 0.8967], ["H", "2i", 0.1805, 0.1444, 0.5046], ["H", "2i", 0.2736, 0.9801, 0.9766], ["H", "2i", 0.297, 0.3737, 0.0535], ["H", "2i", 0.3196, 0.9246, 0.4796], ["H", "2i", 0.3715, 0.2967, 0.6792], ["H", "2i", 0.4407, 0.8156, 0.6303], ["H", "2i", 0.4387, 0.6548, 0.1454], ["H", "2i", 0.4491, 0.922, 0.1398], ["H", "2i", 0.4654, 0.5848, 0.7073], ["Cl", "2i", 0.2221, 0.0143, 0.7061], ["Cl", "2i", 0.2613, 0.1563, 0.1865]], "relaxed_in": "r²SCAN+rVV10", "starting_structure": "a measured one from the Crystallography Open Database"}, "values": {"band_gap_eV": 2.5, "gap_type": "between opposite spins", "valence_top_at": "zone-boundary point k = (0.5, 0, −0.5)", "conduction_bottom_at": "zone-boundary point k = (0, 0, 0.5)", "least_direct_gap_eV": 2.59, "least_direct_gap_at": "zone-boundary point k = (0.5, −0.5, 0)"}, "ground_state": {"method": "r²SCAN+rVV10", "program": "dft", "energy_above_hull_meV_per_atom": 183, "band_gap_eV": 1.1, "magnetic_order": "ferromagnetic", "kind_of_order_is_decided_in_this_method": false}, "notes_on_the_results": {"notes": ["The valence top is in the majority spin, and the conduction bottom in the other.", "The remaining notes are on the crystal's structure and ground state.", "Its volume ends 6% smaller than in the measured structure from which it began. The calculation leaves out thermal and zero-point expansion.", "The magnetic order is undecided, since the lowest states are too close to rank with confidence. The spins lie 7.2 Å or more apart and hardly couple, so they would be paramagnetic at all but the lowest temperatures.", "The gap depends on the order: in r²SCAN+rVV10 and on the same k-points, another state, with opposed spins and no net moment, has a gap that is 0.08 eV wider."]}, "run_times": {"this_property": ["HSE06 single point with band energies (72 atoms, 12 k-points, bands at 6 k-points, spin-polarised): 66 s on 32 vCPUs (Intel Xeon)."]}}